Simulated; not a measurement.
{"formula": "La3IrPt2Zn3", "space_group": "P-62m", "property": "plasma frequency and Fermi velocity", "method": {"name": "r²SCAN", "program": "The DFT code and BoltzTraP2 26.3.1", "known_error": "In our tests on 28 metals, its plasma frequencies missed the measured ones by 13% in the median and were mostly too high, most of all in the magnets Fe and FeSn, at 1.7 and 2.6 times the measured."}, "notes": ["BoltzTraP2 interpolated the bands from 1495 irreducible k-points. The sums over the Fermi surface are at 300 K, without spin–orbit coupling. The plasma frequency is Drude's, unscreened. All electrons are taken to have one mean free path λ, which isn't calculated. Correlations that make electrons heavier are left out."], "structure": {"cell": {"a": 7.402, "c": 4.093}, "sites": [["La", "3f", 0.4086, 0, 0], ["Ir", "1a", 0, 0, 0], ["Pt", "2d", "1/3", "2/3", 0.5], ["Zn", "3g", 0.7743, 0, 0.5]], "relaxed_in": "r²SCAN", "starting_structure": "a calculated one from the Open Quantum Materials Database"}, "values": {"plasma_frequency_eV": 3.34, "rms_fermi_velocity_1e5_m_per_s": 3.91, "resistivity_times_mean_free_path_1e-16_ohm_m2": 18.6, "lowest_plasma_frequency_eV": 3.01, "highest_plasma_frequency_eV": 3.92, "resistivity_times_mean_free_path_along_best_axis_1e-16_ohm_m2": 13.8, "resistivity_times_mean_free_path_along_worst_axis_1e-16_ohm_m2": 22.6}, "ground_state": {"method": "r²SCAN", "program": "dft", "energy_above_hull_meV_per_atom": 10, "magnetic_order": "none"}, "notes_on_the_results": {"notes": ["The plasma frequency is 3.01 eV in the ab plane and 3.92 along c, with a root mean square of 3.34. On their own k-mesh, these sums have 0.60 states per eV and atom at the Fermi level.", "The resistivity times λ is 22.6 × 10⁻¹⁶ Ω m² in the ab plane and 13.8 along c, with a harmonic mean of 18.6."]}, "run_times": {"this_property": ["r²SCAN single point with band energies, 2 runs (9 atoms, 270 k-points): 27 s (bands at 48 k-points) and 37 s (bands at 108 k-points) on 4 vCPUs (AMD EPYC).", "r²SCAN single point with band energies, 7 runs (9 atoms, 270 k-points): from 22 s (bands at 252 k-points) to 68 s (bands at 1,495 k-points) on 16 vCPUs (AMD EPYC), summing to 3.8 min.", "BoltzTraP2, band interpolation and Boltzmann transport, 5 runs (9 atoms): from 6 s (6 bands, 48 irreducible k-points) to 29 s (7 bands, 1,495 irreducible k-points) on 4 vCPUs (AMD EPYC), summing to 57 s.", "Together these used 69 vCPU-minutes."]}}